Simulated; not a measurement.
{"material": "amorphous Ta₆₃Hf₃₇ oxide", "family": "amorphous high-κ oxides", "design": {"base": "Hf", "second": "Ta", "second_percent": 63, "third": null, "third_percent": 0, "fourth": null, "fourth_percent": 0, "nitrogen": 0}, "nominal_atomic_percent": {"Hf": 11.16, "O": 69.83, "Ta": 19.0}, "method": "One cell of this glass, which learned potentials quenched from the melt and DFT then relaxed. One cell's values scatter about the glass's. Springs kept the hot anions from pairing. So fast a quench leaves more disorder than a real glass has, and the composition may really crystallise or unmix. VASP then calculated the cells in r²SCAN+rVV10 at one k-point, without spin. A cell counts as relaxed if no force is over 0.15 eV/Å. A learned potential proposes how the ions follow a strain or a field, and directions in which it slides are pinned. That can leave one cell's modulus a fifth too high. The moduli are Voigt's averages, an upper bound. Neighbours are counted within 1.32 times the cation's usual distance to its three nearest anions, and their means are over the cations. The mean bond length averages each kind of bond's median. The formation energy is from the elements' crystals and molecules, whose runs had their own cutoff and k-meshes, with no correction. The electrons' responses are plain r²SCAN's. The spectrum is of independent electrons on a finer mesh, with the empty bands raised by HSE06's shift. Tauc's line is fitted where α is 30,000 to 200,000 per cm, and no gap is given where it ends well below the cells' lowest transitions. The index is at 633 nm, from ε∞ in a finite field, with that spectrum's dispersion.", "check_against_measurements": {"summary": "Against measurements on dense films and bulk glasses of oxides and oxynitrides, this method's mean error, and its root-mean-square error in a change, were: density 1% low and 5% (45 cases); Young's modulus 18% low and 21% (29 cases); index 1% high and 3% (34 cases); dielectric constant κ 3% low and 37% (76 cases); Tauc gap 13% low and 23% (31 cases, and 1 with no value). Over amorphous materials of all sorts, they were 1% high and 2% for 50 bond lengths, and 1% high and 13% for 53 coordination numbers. No formation energy or thermal conductivity was compared.", "properties": {"density": {"bar": "met", "least_change_taken_as_resolved": "12%"}, "Young's modulus": {"bar": "missed, with an error in a change of 21% (23% among films), against a bar of 11% and 64% for predicting no change", "least_change_taken_as_resolved": "26%"}, "refractive index": {"bar": "missed, with an error in a change of 4.1% among films, against a bar of 3.5% and 19% for predicting no change", "least_change_taken_as_resolved": "7%"}, "dielectric constant κ": {"bar": "missed, with an error in a change of 37% (45% among films), against a bar of 15% and 90% for predicting no change", "least_change_taken_as_resolved": "57%"}, "Tauc gap": {"bar": "missed, with an error in a change of 23%, against a bar of 9% and 39% for predicting no change", "least_change_taken_as_resolved": "26%"}, "mean bond length": {"bar": "missed, with an error in a change of 2.7% among films, against a bar of 2% and 22% for predicting no change", "least_change_taken_as_resolved": "4%"}, "mean coordination number": {"bar": "missed, with an error in a change of 13% (15% among films), against a bar of 10% and 69% for predicting no change", "least_change_taken_as_resolved": "17%"}}}, "atoms_in_the_cell": {"Hf": 11, "O": 67, "Ta": 18}, "density_g_per_cm3": 8.409, "youngs_modulus_gpa": 119.862, "mean_coordination": 6.069, "mean_bond_length_angstrom": 2.033, "formation_energy_ev_per_atom": -3.273, "static_dielectric_constant": 19.976, "refractive_index": 2.127, "tauc_gap_ev": 4.799, "bulk_modulus_gpa": 107.055, "shear_modulus_gpa": 45.631, "electronic_dielectric_constant": 4.355, "hse06_gap_between_levels_at_gamma_ev": 4.802, "failures": [], "structure_from_the_learned_potential": {"cubic_cell_side_angstrom": 10.802, "positions_angstrom": {"Hf": [[9.309, 6.371, 3.441], [4.422, 0.449, 2.487], [1.442, 9.935, 1.81], [6.461, 5.332, 1.508], [5.677, 8.217, 8.251], [2.571, 8.478, 9.032], [3.337, 7.363, 2.623], [9.077, 4.875, 9.8], [6.512, 7.943, 4.253], [7.583, 10.74, 2.846], [2.287, 2.891, 2.214]], "O": [[9.852, 7.185, 1.626], [5.866, 4.562, 3.216], [3.627, 0.081, 4.342], [6.15, 1.398, 3.307], [0.431, 1.98, 9.672], [10.173, 2.173, 4.383], [4.295, 3.583, 5.666], [6.415, 4.884, 6.094], [10.692, 5.435, 10.68], [10.66, 7.488, 4.698], [8.533, 8.752, 3.668], [10.021, 9.666, 6.459], [6.008, 1.4, 9.695], [7.829, 3.074, 4.167], [2.013, 6.527, 9.775], [4.7, 0.431, 6.779], [8.617, 0.214, 4.629], [9.738, 7.986, 10.013], [0.069, 10.37, 8.76], [4.808, 7.194, 3.89], [4.064, 2.583, 3.177], [2.628, 10.462, 9.258], [1.679, 3.282, 4.061], [8.663, 1.601, 1.969], [0.122, 2.852, 1.638], [3.04, 3.879, 0.419], [8.232, 9.623, 1.181], [6.331, 7.981, 6.275], [10.751, 0.063, 0.881], [3.486, 9.361, 2.037], [1.431, 8.721, 10.789], [8.0, 1.025, 7.32], [6.484, 2.132, 5.862], [2.271, 6.009, 1.328], [2.399, 6.081, 4.011], [8.433, 4.736, 2.186], [3.477, 6.069, 6.623], [1.312, 2.418, 6.936], [0.819, 5.201, 6.213], [6.108, 6.2, 8.118], [1.294, 7.948, 2.33], [1.839, 0.018, 6.727], [6.887, 8.527, 10.13], [7.729, 6.037, 10.702], [10.261, 4.709, 3.915], [8.794, 3.113, 10.445], [0.462, 10.189, 3.595], [5.567, 4.262, 0.061], [4.28, 7.545, 9.645], [6.012, 9.709, 3.554], [3.91, 4.723, 8.937], [8.593, 0.516, 10.097], [2.314, 0.944, 2.107], [1.009, 7.904, 7.723], [6.054, 10.752, 1.176], [8.509, 7.849, 7.662], [3.916, 8.823, 7.457], [6.315, 10.166, 8.484], [4.273, 1.676, 0.742], [9.573, 3.142, 6.505], [8.013, 6.488, 4.95], [8.774, 5.203, 7.856], [7.303, 7.126, 2.228], [5.472, 3.06, 8.103], [3.086, 2.132, 8.971], [4.681, 6.442, 1.235], [2.47, 8.485, 5.253]], "Ta": [[1.952, 6.651, 5.643], [0.786, 6.998, 0.598], [4.806, 4.692, 7.103], [0.541, 3.42, 5.583], [9.388, 3.193, 2.893], [6.127, 1.244, 7.636], [1.612, 1.064, 8.446], [6.949, 10.547, 10.358], [10.206, 8.782, 8.165], [7.634, 6.295, 6.868], [3.312, 10.094, 5.955], [9.961, 1.607, 0.213], [8.305, 7.853, 0.53], [4.499, 2.775, 10.102], [10.056, 9.321, 4.645], [5.598, 3.053, 4.259], [3.574, 5.683, 10.559], [8.479, 1.907, 5.642]]}}, "structure_relaxed_by_dft": {"cubic_cell_side_angstrom": 10.751, "positions_angstrom": {"Hf": [[9.426, 6.4, 3.509], [4.361, 0.481, 2.435], [1.404, 9.898, 1.917], [6.415, 5.296, 1.515], [5.611, 8.176, 8.18], [2.452, 8.626, 8.929], [3.232, 7.319, 2.728], [9.049, 4.832, 9.759], [6.488, 7.855, 4.186], [7.503, 10.696, 2.813], [2.298, 2.905, 2.119]], "O": [[9.712, 7.118, 1.614], [5.859, 4.587, 3.25], [3.581, 0.224, 4.303], [6.09, 1.39, 3.295], [0.455, 1.809, 9.61], [10.12, 2.138, 4.336], [4.237, 3.542, 5.66], [6.366, 4.829, 6.031], [10.651, 5.402, 10.653], [10.616, 7.511, 4.854], [8.544, 8.677, 3.65], [9.898, 9.756, 6.557], [5.938, 1.355, 9.641], [7.785, 3.06, 4.131], [1.874, 6.626, 9.664], [4.674, 0.408, 6.72], [8.553, 0.202, 4.604], [9.753, 7.918, 9.984], [0.423, 10.034, 8.812], [4.812, 7.044, 3.829], [4.048, 2.644, 3.101], [2.877, 10.527, 9.257], [1.683, 3.268, 3.976], [8.576, 1.605, 1.935], [0.105, 2.827, 1.59], [3.1, 3.962, 0.414], [8.136, 9.59, 1.149], [6.315, 7.91, 6.219], [10.622, 0.002, 0.994], [3.427, 9.302, 2.139], [1.536, 8.752, 0.094], [7.977, 1.05, 7.304], [6.453, 2.127, 5.835], [2.199, 6.076, 1.302], [2.278, 6.011, 4.023], [8.415, 4.76, 2.185], [3.45, 6.039, 6.623], [1.323, 2.292, 6.826], [0.864, 5.125, 6.206], [6.058, 6.164, 8.06], [1.111, 7.902, 2.395], [1.86, 10.605, 6.742], [6.814, 8.464, 10.048], [7.676, 5.99, 10.627], [10.237, 4.666, 3.94], [8.793, 3.052, 10.367], [0.517, 10.177, 3.764], [5.814, 3.982, 0.171], [4.165, 7.603, 9.587], [5.979, 9.644, 3.582], [4.009, 4.771, 8.987], [8.573, 0.444, 9.992], [2.258, 0.956, 2.095], [1.004, 7.772, 7.492], [5.984, 10.707, 1.175], [8.481, 7.767, 7.617], [3.865, 8.75, 7.364], [6.303, 10.098, 8.403], [4.132, 1.672, 0.707], [9.543, 3.166, 6.447], [7.994, 6.411, 4.88], [8.72, 5.157, 7.819], [7.179, 7.167, 2.149], [5.471, 3.06, 8.081], [3.076, 2.274, 8.857], [4.628, 6.37, 1.191], [2.63, 8.392, 4.997]], "Ta": [[1.901, 6.646, 5.683], [0.685, 7.068, 0.585], [4.775, 4.668, 7.084], [0.573, 3.369, 5.5], [9.324, 3.197, 2.851], [6.091, 1.234, 7.594], [1.736, 1.069, 8.388], [6.892, 10.478, 10.293], [10.187, 8.646, 8.095], [7.583, 6.225, 6.801], [3.329, 10.019, 5.837], [9.906, 1.54, 0.209], [8.191, 7.793, 0.541], [4.517, 2.84, 10.081], [9.956, 9.377, 4.727], [5.555, 3.058, 4.246], [3.443, 5.851, 10.46], [8.447, 1.917, 5.618]]}}, "run_times": ["melt and quench on the learned potential PET-MAD-S 1.6 (with VASP's single points, to correct its pressure), 5 runs (96 to 103 atoms): 3,017 to 7,471 s each on 4 vCPUs (AMD EPYC, Intel Xeon).", "r²SCAN+rVV10 relaxation in VASP, 6 runs (96 to 103 atoms): 338 to 2,321 s each on 16 vCPUs (AMD EPYC, Intel Xeon).", "r²SCAN response to a field in VASP, 4 runs (96 to 103 atoms): 864 to 2,999 s each on 16 vCPUs (AMD EPYC, Intel Xeon).", "r²SCAN+rVV10 force constants in VASP, 4 runs (96 to 103 atoms): 497 to 712 s each on 16 vCPUs (AMD EPYC, Intel Xeon).", "r²SCAN+rVV10 elastic constants in VASP, 6 runs (96 to 103 atoms): 759 to 1,683 s each on 16 vCPUs (AMD EPYC, Intel Xeon).", "HSE06 levels in VASP, 4 runs (96 to 103 atoms): 157 to 416 s each on 16 vCPUs (AMD EPYC, Intel Xeon).", "r²SCAN optical spectrum in VASP, 4 runs (96 to 103 atoms): 509 to 1,037 s each on 16 vCPUs (AMD EPYC, Intel Xeon).", "melt and quench on the learned potential PET-MAD-S 1.6 (103 atoms): 3,947 s on 4 vCPUs (Intel Xeon)."]}